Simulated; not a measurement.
{"formula": "Rh2PtCu", "space_group": "I-4m2", "property": "optical response and colour of a metal", "method": {"name": "r²SCAN", "program": "dft", "known_error": "In our tests on 21 metals, its reflectance near 633 nm missed the measured one by 4 percentage points in the median, but by 19 to 28 in copper, TiN and AuAl₂, and in an earlier test by 38 in VN."}, "notes": ["The spectrum is that of independent particles, without local fields or spin–orbit coupling. The free electrons' damping isn't calculated, but taken as 0.1 eV. The transitions between bands are smeared by 0.1 eV, and their lifetimes, which would smooth peaks and dips, are left out.", "A reflectance is a flat surface's at normal incidence, and the colour is that of its mirror reflection in daylight. They and ε are means over polarisations. The film is free-standing and has that mean ε, and the sunlight is AM1.5G. The sphere is far smaller than the wavelength, and a value for a range is a mean over photon energy.", "r²SCAN puts the filled d bands of Cu too high, so any transitions from them begin too low, in a true metal by some tenths of an eV.", "The lowest plasmon is taken as the first energy at which ε₁ rises through zero with an ε₂ under 2, or under 5 if that zero is sharp."], "values": {"unscreened_plasma_energy_of_free_electrons_eV": 4.93, "least_unscreened_plasma_energy_over_polarisations_eV": 3.31, "polarisation_of_plasmon_and_onset": "across c", "lowest_plasmon_eV": null, "interband_onset_eV": null, "reflectance_percent": {"450 nm": 72, "550 nm": 77, "633 nm": 78, "650 nm": 78}, "permittivity_at_633_nm": {"ε1": -30, "ε2": 37}, "interband_ε2": {"0.5 eV": 146, "0.75 eV": 90, "1 eV": 81, "1.25 eV": 68, "1.5 eV": 69, "2 eV": 34, "3 eV": 14, "5 eV": 5.1}, "plasmonic_quality_−ε1/ε2_at_633_nm": 0.8, "colour_CIELAB": {"L*": 90, "a*": 0, "b*": 3, "C*": 3}, "sunlight_absorbed_by_an_opaque_piece_percent": 24, "daylight_through_a_10_nm_film_percent": 12, "width_of_hyperbolic_range_eV": 0.0, "absorption_of_a_small_sphere_in_water_um2_per_um3": {"400 to 700 nm": 8.9, "700 to 1350 nm": 1.9}, "mean_interband_ε2_from_800_to_2500_nm": 83}, "structure": {"cell": {"a": 3.803, "c": 7.533}, "sites": [["Rh", "2a", 0, 0, 0], ["Rh", "2c", 0, 0.5, 0.25], ["Pt", "2b", 0, 0, 0.5], ["Cu", "2d", 0, 0.5, 0.75]], "relaxed_in": "r²SCAN", "starting_structure": "a calculated one from the Alexandria database"}, "ground_state": {"method": "r²SCAN", "program": "dft", "energy_above_hull_meV_per_atom": 39, "magnetic_order": "none"}, "notes_on_the_results": {"notes": ["The free electrons' plasma energy is 4.93 eV (5.6 across c and 3.3 along c). The plasmon is given for light polarised across c, where the crystal conducts best. That polarisation's ε₁ first rises through zero at 8.36 eV, but with an ε₂ of 2.3 that is too damped to count as a plasmon. With such a loss a zero counts only if its width is under a fifth of its energy, and this one's width is 2.89 eV. That polarisation has no plasmon up to 24 eV.", "For light polarised across c, the ε₂ of the transitions between bands is already over 1 at 0.3 eV, the lowest energy that is looked at, so no onset is given.", "At 633 nm, depending on the polarisation, it reflects 77% across c and 80% along c, a contrast of 3 points.", "The absorption of a small sphere of it in water has no strong, clear peak between 0.5 and 5 eV, but rises to 101 μm² per μm³ by 5 eV. The sphere's plasmon needs ε₁ near −3.5 and a small ε₂.", "From 0.3 eV, the lowest energy that is looked at, to 1.48 eV, ε₁ is negative for one polarisation and positive for another. But to count as hyperbolic it has to be larger in size than ε₂ in both, and no such range is 0.05 eV wide. Within that stretch it comes nearest at 1.16 eV, where ε is −35 + 66i across c and 36 + 75i along c."]}, "run_times": {"this_property": ["r²SCAN single point with independent-particle optics (4 atoms, 1,024 k-points, 69 bands, k·p interpolation between the k-points): 70 s on 4 vCPUs (Intel Xeon)."]}}